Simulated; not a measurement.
{"formula": "YbRhIn", "space_group": "Pnma", "property": "orbital make-up of the electronic states", "method": {"name": "r²SCAN, with Löwdin's projections of the states", "program": "our DFT code", "known_error": "In our tests on 61 crystals, our DFT code and VASP agreed within 0.05 eV on a centre and 1 point on a share nine times in ten, but another choice of orbitals often changes a share by 10 to 60% of itself, and typically moves a centre by 0.1 eV, or by 0.3 for an early metal's d and 0.7 for a metal's p."}, "notes": ["Our DFT code projects the states on free atoms' orbitals, made orthogonal by Löwdin's method, and our own script averages over energy, so counts and shares are approximate.", "A shell's centre is the mean energy of the middle 80% of its filled states, over all its element's atoms, and its marks are the means around their 10% and 90% points. Its count includes its share of the bonds, so a formally empty shell has one too.", "Energies are from the Fermi level, and states are counted down to −12 eV, or −17 for Yb 5d, In 5s and In 5p. A shell may have gaps between its marks, so its centre is a mean and needn't be a level. Weight in a distant band can pull a mark far out, and the centre too.", "Densities of states are of both spins, and are converged to about 5%, except beside narrow peaks and in dips. Those at the Fermi level are averaged over about 0.1 eV, so beside a steep edge they take in its tail.", "The rest of the states lies in shells that aren't named, such as most elements' outer s, or in no orbital, as between the atoms. Most metals' empty p shells aren't projected on, so their neighbours' counts and shares take in part of that weight.", "The d shell of Yb is wide enough to take in part of the neighbours' states, so its weight in the filled states and at the Fermi level can be too high.", "These states are calculated without spin–orbit coupling, which would split In 5p and Yb 4f.", "The remaining notes are on the crystal's structure and ground state.", "r²SCAN binds trivalent Yb too weakly, by about 0.6 eV for each Yb atom beyond its usual error, and divalent YbCl₂ by 0.4, in our tests against measurement. It also puts Yb's filled 4f levels too high, which narrows the gap of a compound of divalent Yb or closes it."], "caution": "The crystal's structure or ground state is in some doubt; see the notes after the results.", "structure": {"cell": {"a": 7.108, "b": 4.236, "c": 8.371}, "sites": [["Yb", "4c", 0.0309, 0.25, 0.1762], ["Rh", "4c", 0.2623, 0.25, 0.8724], ["In", "4c", 0.147, 0.25, 0.563]], "relaxed_in": "r²SCAN", "starting_structure": "a measured one from the Crystallography Open Database"}, "values": {"filled_shells": {"Yb 5d": {"electrons_per_atom": 1.8, "centre_eV": -2.83, "lower_mark_eV": -6.5, "upper_mark_eV": -0.6}, "Yb 4f": {"electrons_per_atom": 13.7, "centre_eV": -0.31, "lower_mark_eV": -0.4, "upper_mark_eV": -0.2}, "Rh 4d": {"electrons_per_atom": 8.5, "centre_eV": -2.13, "lower_mark_eV": -3.3, "upper_mark_eV": -1.1}, "In 5s": {"electrons_per_atom": 1.0, "centre_eV": -6.1, "lower_mark_eV": -7.9, "upper_mark_eV": -2.4}, "In 5p": {"electrons_per_atom": 1.9, "centre_eV": -2.81, "lower_mark_eV": -5.5, "upper_mark_eV": -0.6}}, "states_at_the_fermi_level_per_eV_per_atom": 0.96, "mean_states_per_eV_per_atom_in_ranges_from_the_fermi_level": {"−1.5 to 0 eV": 3.54, "−0.3 to 0 eV": 7.45, "0 to 0.3 eV": 0.71, "0 to 1.5 eV": 0.57}, "shares_at_the_fermi_level_percent": {"Yb 4f": 48, "Rh 4d": 17, "In 5p": 16, "Yb 5d": 12, "In 5s": 2, "the rest": 5}, "states_at_the_fermi_level_per_eV_per_atom_of_its_element": {"Yb 5d": 0.35, "Yb 4f": 1.38, "Rh 4d": 0.5, "In 5s": 0.054, "In 5p": 0.45}}, "ground_state": {"method": "r²SCAN", "program": "our DFT code", "energy_above_hull_meV_per_atom": 0, "magnetic_order": "none"}, "notes_on_the_results": {"notes": ["Within 1.5 eV of the Fermi level the density of states, per eV and atom and averaged over about 0.1 eV, is highest (19.66) at −0.30 eV. It stays above half of that from −0.42 to −0.18 eV. Within 1.5 eV of the Fermi level it is lowest (0.47) at +0.75 eV.", "The remaining notes are on the crystal's structure and ground state.", "Learned potentials relaxed some other structures of this formula and put them higher, and DFT didn't calculate them, so one may still be lower.", "Spin–orbit coupling takes the ground state's density of states at the Fermi level from 0.96 to 2.04 per eV per atom. So large a change may come from a sharp peak, and is then unreliable."]}, "run_times": {"this_property": ["Our DFT code, r²SCAN single point with density of states (12 atoms, 225 k-points, 1,280-point k-mesh for the density of states): 53 s on 16 vCPUs (AMD EPYC)."]}}